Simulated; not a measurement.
{"series": "Ions by the loss of Cl from RuClX, in the gas", "what_changes": "the ligand X", "about": "These values are gathered from the members' own records, and the series may have further members that aren't given here. A pair of members is compared in the methods that have both. The methods disagree on it if two put it in opposite orders, each by more than any stated margin, and it's otherwise too close to tell if one is within that margin. Signs are counted likewise. A percentage is null where the mean size is within the margin. Agreement between methods doesn't show that they're right.", "quantities": [{"quantity": "the threshold at 0 K of dissociative attachment, with the electron on what is lost, in eV", "methods_and_checks": ["A threshold is the least energy that an electron has to bring for the parts at rest, with no barrier or resonance calculated, and a negative one means that the step gives out energy. Single points in PySCF, in a triple-zeta basis with diffuse functions (quadruple zeta for CCSD(T)), on ωB97X-D3(BJ) structures, with a shared spin–orbit shift and, unless the value is vertical, zero-point energy. A member may never have been made. Each ion has the lowest form that any start reached. Other isomers weren't searched for, and may lie lower. Thresholds of attachment aren't checked against measurements."], "members": [{"member": "e⁻ + RuCpCl → RuCp + Cl⁻ (X = Cp)", "ωB97M-V": 1.26, "PBE0-D3(BJ)": 1.37, "r²SCAN-D4": 1.52, "B2GP-PLYP-D3(BJ)": 1.5, "CCSD(T)": 1.55}, {"member": "e⁻ + RuHCl → RuH + Cl⁻ (X = H)", "note": "The methods disagree on the spin of RuHCl: the triplet is lower in ωB97M-V, by up to 0.05 eV. The relaxed RuHCl is taken as the quintet in every method.", "ωB97M-V": -0.13, "PBE0-D3(BJ)": -0.03, "r²SCAN-D4": 0.06, "B2GP-PLYP-D3(BJ)": -0.07, "CCSD(T)": 0.01}, {"member": "e⁻ + RuMeCl → RuMe + Cl⁻ (X = Me)", "note": "The triplet of RuMeCl lies too close to its quintet to be sure of its spin.", "ωB97M-V": 0.07, "PBE0-D3(BJ)": 0.18, "r²SCAN-D4": 0.25, "B2GP-PLYP-D3(BJ)": 0.11, "CCSD(T)": 0.22}, {"member": "e⁻ + RuFCl → RuF + Cl⁻ (X = F)", "ωB97M-V": 0.52, "PBE0-D3(BJ)": 0.79, "r²SCAN-D4": 0.93, "B2GP-PLYP-D3(BJ)": 0.73, "CCSD(T)": 0.84}, {"member": "e⁻ + RuCl2 → RuCl + Cl⁻ (X = Cl)", "ωB97M-V": 0.23, "PBE0-D3(BJ)": 0.48, "r²SCAN-D4": 0.65, "B2GP-PLYP-D3(BJ)": 0.41, "CCSD(T)": 0.53}, {"member": "e⁻ + RuClBr → RuBr + Cl⁻ (X = Br)", "ωB97M-V": 0.14, "PBE0-D3(BJ)": 0.39, "r²SCAN-D4": 0.57, "B2GP-PLYP-D3(BJ)": 0.31, "CCSD(T)": 0.43}, {"member": "e⁻ + RuCl(NH2) → Ru(NH2) + Cl⁻ (X = NH2, amido)", "ωB97M-V": 0.45, "PBE0-D3(BJ)": 0.61, "r²SCAN-D4": 0.69, "B2GP-PLYP-D3(BJ)": 0.57, "CCSD(T)": 0.66}, {"member": "e⁻ + RuCl(OH) → Ru(OH) + Cl⁻ (X = OH, hydroxo)", "ωB97M-V": 0.54, "PBE0-D3(BJ)": 0.72, "r²SCAN-D4": 0.81, "B2GP-PLYP-D3(BJ)": 0.68, "CCSD(T)": 0.79}], "agreement": {"margin": 0.05, "all methods": {"on_each_member's_sign": {"agree": 7, "disagree": 1}, "on_each_pair's_order": {"agree": 26, "disagree": 0, "too_close_to_tell": 2}}, "PBE0-D3(BJ) against ωB97M-V": {"on_each_member's_sign": {"agree": 7, "disagree": 0, "too_close_to_tell": 1}, "on_each_pair's_order": {"agree": 27, "disagree": 0, "too_close_to_tell": 1}, "mean_difference": 0.179, "mean_absolute_difference_as_percent_of_the_mean_size": 42.8, "mean_absolute_difference_in_changes_between_members_as_percent_of_their_mean_size": 17.3}, "r²SCAN-D4 against ωB97M-V": {"on_each_member's_sign": {"agree": 7, "disagree": 1}, "on_each_pair's_order": {"agree": 26, "disagree": 0, "too_close_to_tell": 2}, "mean_difference": 0.3, "mean_absolute_difference_as_percent_of_the_mean_size": 71.9, "mean_absolute_difference_in_changes_between_members_as_percent_of_their_mean_size": 25.4}, "B2GP-PLYP-D3(BJ) against ωB97M-V": {"on_each_member's_sign": {"agree": 8, "disagree": 0}, "on_each_pair's_order": {"agree": 27, "disagree": 0, "too_close_to_tell": 1}, "mean_difference": 0.145, "mean_absolute_difference_as_percent_of_the_mean_size": 34.7, "mean_absolute_difference_in_changes_between_members_as_percent_of_their_mean_size": 17.6}, "CCSD(T) against ωB97M-V": {"on_each_member's_sign": {"agree": 7, "disagree": 0, "too_close_to_tell": 1}, "on_each_pair's_order": {"agree": 27, "disagree": 0, "too_close_to_tell": 1}, "mean_difference": 0.244, "mean_absolute_difference_as_percent_of_the_mean_size": 58.4, "mean_absolute_difference_in_changes_between_members_as_percent_of_their_mean_size": 17.0}}}, {"quantity": "the threshold at 0 K of dissociative ionisation, in eV", "methods_and_checks": ["A threshold is the least energy that an electron has to bring for the parts at rest, with no barrier or resonance calculated, and a negative one means that the step gives out energy. Single points in PySCF, in a triple-zeta basis with diffuse functions (quadruple zeta for CCSD(T)), on ωB97X-D3(BJ) structures, with a shared spin–orbit shift and, unless the value is vertical, zero-point energy. A member may never have been made. Each ion has the lowest form that any start reached. Other isomers weren't searched for, and may lie lower. The check that follows covers only the members that are marked as within it. On 16 measured thresholds of dissociative ionisation (of halomethanes, three hydrides and three carbonyls), ωB97M-V is off by a mean of 0.25 eV (2.1%), which passes the limit of 3% that was set beforehand, as do its trends."], "members": [{"member": "e⁻ + RuCpCl → RuCp⁺ + Cl + 2 e⁻ (X = Cp)", "ωB97M-V": 10.58, "PBE0-D3(BJ)": 10.62, "r²SCAN-D4": 10.82, "B2GP-PLYP-D3(BJ)": 10.61, "CCSD(T)": 10.72}, {"member": "e⁻ + RuHCl → RuH⁺ + Cl + 2 e⁻ (X = H)", "note": "The methods disagree on the spin of RuHCl: the triplet is lower in ωB97M-V, by up to 0.05 eV. The relaxed RuHCl is taken as the quintet in every method. The methods disagree on the spin of RuH⁺: the triplet is lower in ωB97M-V, by up to 0.20 eV. The relaxed RuH⁺ is taken as the quintet in every method.", "ωB97M-V": 11.68, "PBE0-D3(BJ)": 11.76, "r²SCAN-D4": 11.96, "B2GP-PLYP-D3(BJ)": 11.63, "CCSD(T)": 11.69}, {"member": "e⁻ + RuMeCl → RuMe⁺ + Cl + 2 e⁻ (X = Me)", "note": "The triplet of RuMeCl lies too close to its quintet to be sure of its spin. The triplet of RuMe⁺ lies too close to its quintet to be sure of its spin.", "ωB97M-V": 11.16, "PBE0-D3(BJ)": 11.16, "r²SCAN-D4": 11.28, "B2GP-PLYP-D3(BJ)": 11.06, "CCSD(T)": 11.17}, {"member": "e⁻ + RuFCl → RuF⁺ + Cl + 2 e⁻ (X = F)", "ωB97M-V": 12.43, "PBE0-D3(BJ)": 12.52, "r²SCAN-D4": 12.66, "B2GP-PLYP-D3(BJ)": 12.44, "CCSD(T)": 12.5}, {"member": "e⁻ + RuCl2 → RuCl⁺ + Cl + 2 e⁻ (X = Cl)", "ωB97M-V": 12.11, "PBE0-D3(BJ)": 12.15, "r²SCAN-D4": 12.27, "B2GP-PLYP-D3(BJ)": 12.09, "CCSD(T)": 12.17}, {"member": "e⁻ + RuClBr → RuBr⁺ + Cl + 2 e⁻ (X = Br)", "ωB97M-V": 11.96, "PBE0-D3(BJ)": 11.97, "r²SCAN-D4": 12.1, "B2GP-PLYP-D3(BJ)": 11.91, "CCSD(T)": 12.0}, {"member": "e⁻ + RuCl(NH2) → Ru(NH2)⁺ + Cl + 2 e⁻ (X = NH2, amido)", "ωB97M-V": 11.34, "PBE0-D3(BJ)": 11.38, "r²SCAN-D4": 11.52, "B2GP-PLYP-D3(BJ)": 11.33, "CCSD(T)": 11.45}, {"member": "e⁻ + RuCl(OH) → Ru(OH)⁺ + Cl + 2 e⁻ (X = OH, hydroxo)", "ωB97M-V": 11.8, "PBE0-D3(BJ)": 11.87, "r²SCAN-D4": 12.0, "B2GP-PLYP-D3(BJ)": 11.81, "CCSD(T)": 11.9}], "agreement": {"margin": 0.05, "all methods": {"on_each_member's_sign": {"agree": 8, "disagree": 0}, "on_each_pair's_order": {"agree": 27, "disagree": 0, "too_close_to_tell": 1}}, "PBE0-D3(BJ) against ωB97M-V": {"on_each_member's_sign": {"agree": 8, "disagree": 0}, "on_each_pair's_order": {"agree": 28, "disagree": 0}, "mean_difference": 0.0462, "mean_absolute_difference_as_percent_of_the_mean_size": 0.4, "mean_absolute_difference_in_changes_between_members_as_percent_of_their_mean_size": 5.4}, "r²SCAN-D4 against ωB97M-V": {"on_each_member's_sign": {"agree": 8, "disagree": 0}, "on_each_pair's_order": {"agree": 27, "disagree": 0, "too_close_to_tell": 1}, "mean_difference": 0.194, "mean_absolute_difference_as_percent_of_the_mean_size": 1.7, "mean_absolute_difference_in_changes_between_members_as_percent_of_their_mean_size": 9.4}, "B2GP-PLYP-D3(BJ) against ωB97M-V": {"on_each_member's_sign": {"agree": 8, "disagree": 0}, "on_each_pair's_order": {"agree": 28, "disagree": 0}, "mean_difference": -0.0225, "mean_absolute_difference_as_percent_of_the_mean_size": 0.3, "mean_absolute_difference_in_changes_between_members_as_percent_of_their_mean_size": 7.1}, "CCSD(T) against ωB97M-V": {"on_each_member's_sign": {"agree": 8, "disagree": 0}, "on_each_pair's_order": {"agree": 28, "disagree": 0}, "mean_difference": 0.0675, "mean_absolute_difference_as_percent_of_the_mean_size": 0.6, "mean_absolute_difference_in_changes_between_members_as_percent_of_their_mean_size": 8.1}}}, {"quantity": "the threshold at 0 K of dissociative attachment, with the electron on what remains, in eV", "methods_and_checks": ["A threshold is the least energy that an electron has to bring for the parts at rest, with no barrier or resonance calculated, and a negative one means that the step gives out energy. Single points in PySCF, in a triple-zeta basis with diffuse functions (quadruple zeta for CCSD(T)), on ωB97X-D3(BJ) structures, with a shared spin–orbit shift and, unless the value is vertical, zero-point energy. A member may never have been made. Each ion has the lowest form that any start reached. Other isomers weren't searched for, and may lie lower. Thresholds of attachment aren't checked against measurements."], "members": [{"member": "e⁻ + RuCpCl → RuCp⁻ + Cl (X = Cp)", "note": "The methods disagree on the spin of RuCp⁻: in CCSD(T) the triplet, at the neutral's structure, is 0.06 eV below the relaxed quintet that is given, in electronic energy. The methods disagree on the spin of RuCp⁻: the triplet is lower in B2GP-PLYP-D3(BJ), by up to 0.09 eV. The relaxed RuCp⁻ is taken as the quintet in every method.", "ωB97M-V": 4.37, "PBE0-D3(BJ)": 4.33, "r²SCAN-D4": 4.39, "B2GP-PLYP-D3(BJ)": 4.62, "CCSD(T)": 4.52}, {"member": "e⁻ + RuHCl → RuH⁻ + Cl (X = H)", "note": "The methods disagree on the spin of RuHCl: the triplet is lower in ωB97M-V, by up to 0.05 eV. The relaxed RuHCl is taken as the quintet in every method. In ωB97M-V, RuH⁻ is a mixture of spins (⟨S²⟩ is 2.32, against 2.00 for a pure triplet), and no energy is corrected for that.", "ωB97M-V": 2.79, "PBE0-D3(BJ)": 2.89, "r²SCAN-D4": 2.92, "B2GP-PLYP-D3(BJ)": 2.93, "CCSD(T)": 2.79}, {"member": "e⁻ + RuMeCl → RuMe⁻ + Cl (X = Me)", "note": "The triplet of RuMeCl lies too close to its quintet to be sure of its spin. In ωB97M-V, RuMe⁻ is a mixture of spins (⟨S²⟩ is 2.24, against 2.00 for a pure triplet), and no energy is corrected for that.", "ωB97M-V": 2.96, "PBE0-D3(BJ)": 3.05, "r²SCAN-D4": 3.05, "B2GP-PLYP-D3(BJ)": 3.03, "CCSD(T)": 2.91}, {"member": "e⁻ + RuFCl → RuF⁻ + Cl (X = F)", "ωB97M-V": 2.98, "PBE0-D3(BJ)": 3.06, "r²SCAN-D4": 3.05, "B2GP-PLYP-D3(BJ)": 2.91, "CCSD(T)": 2.8}, {"member": "e⁻ + RuCl2 → RuCl⁻ + Cl (X = Cl)", "ωB97M-V": 2.57, "PBE0-D3(BJ)": 2.67, "r²SCAN-D4": 2.71, "B2GP-PLYP-D3(BJ)": 2.52, "CCSD(T)": 2.48}, {"member": "e⁻ + RuClBr → RuBr⁻ + Cl (X = Br)", "ωB97M-V": 2.45, "PBE0-D3(BJ)": 2.56, "r²SCAN-D4": 2.62, "B2GP-PLYP-D3(BJ)": 2.41, "CCSD(T)": 2.38}, {"member": "e⁻ + RuCl(NH2) → Ru(NH2)⁻ + Cl (X = NH2, amido)", "note": "The methods disagree on the spin of Ru(NH2)⁻: the quintet is lower in B2GP-PLYP-D3(BJ), by up to 0.04 eV. The relaxed Ru(NH2)⁻ is taken as the triplet in every method. In ωB97M-V, Ru(NH2)⁻ is a mixture of spins (⟨S²⟩ is 2.43, against 2.00 for a pure triplet), and no energy is corrected for that.", "ωB97M-V": 3.3, "PBE0-D3(BJ)": 3.42, "r²SCAN-D4": 3.43, "B2GP-PLYP-D3(BJ)": 3.39, "CCSD(T)": 3.27}, {"member": "e⁻ + RuCl(OH) → Ru(OH)⁻ + Cl (X = OH, hydroxo)", "note": "The triplet of Ru(OH)⁻ lies too close to its quintet to be sure of its spin.", "ωB97M-V": 3.28, "PBE0-D3(BJ)": 3.35, "r²SCAN-D4": 3.33, "B2GP-PLYP-D3(BJ)": 3.2, "CCSD(T)": 3.07}], "agreement": {"margin": 0.05, "all methods": {"on_each_member's_sign": {"agree": 8, "disagree": 0}, "on_each_pair's_order": {"agree": 25, "disagree": 0, "too_close_to_tell": 3}}, "PBE0-D3(BJ) against ωB97M-V": {"on_each_member's_sign": {"agree": 8, "disagree": 0}, "on_each_pair's_order": {"agree": 26, "disagree": 0, "too_close_to_tell": 2}, "mean_difference": 0.0788, "mean_absolute_difference_as_percent_of_the_mean_size": 2.9, "mean_absolute_difference_in_changes_between_members_as_percent_of_their_mean_size": 7.5}, "r²SCAN-D4 against ωB97M-V": {"on_each_member's_sign": {"agree": 8, "disagree": 0}, "on_each_pair's_order": {"agree": 26, "disagree": 0, "too_close_to_tell": 2}, "mean_difference": 0.1, "mean_absolute_difference_as_percent_of_the_mean_size": 3.2, "mean_absolute_difference_in_changes_between_members_as_percent_of_their_mean_size": 9.3}, "B2GP-PLYP-D3(BJ) against ωB97M-V": {"on_each_member's_sign": {"agree": 8, "disagree": 0}, "on_each_pair's_order": {"agree": 25, "disagree": 0, "too_close_to_tell": 3}, "mean_difference": 0.0388, "mean_absolute_difference_as_percent_of_the_mean_size": 3.2, "mean_absolute_difference_in_changes_between_members_as_percent_of_their_mean_size": 20.9}, "CCSD(T) against ωB97M-V": {"on_each_member's_sign": {"agree": 8, "disagree": 0}, "on_each_pair's_order": {"agree": 25, "disagree": 0, "too_close_to_tell": 3}, "mean_difference": -0.06, "mean_absolute_difference_as_percent_of_the_mean_size": 3.2, "mean_absolute_difference_in_changes_between_members_as_percent_of_their_mean_size": 19.5}}}]}